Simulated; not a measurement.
{"formula": "Sr2PuS4", "space_group": "Pbam", "property": "refractive index and optical absorption", "method": {"name": "r²SCAN+rVV10 by independent particles, moved to HSE06's gap, without excitons, local fields, phonons or spin–orbit coupling", "program": "dft", "known_error": "We have no test on magnets, and in our tests on 54 other crystals with direct gaps over 1.2 eV, it missed the refractive index measured below the gap by 3% on average."}, "notes": ["Spin–orbit coupling, which is left out, splits a partly filled f shell, and may change the gap and this spectrum markedly.", "The onsets share the error of HSE06's gap. We have no test on such magnets, and in our tests on four magnetic dioxides of actinides HSE06 missed the measured gap by 0.3 eV on average.", "Coordinates of k are in the reciprocal axes of the conventional cell.", "The remaining notes are on the crystal's structure and ground state.", "A partly filled 5f shell has several states in r²SCAN, and a calculation can end in one that is up to 0.1 eV per atom above the lowest, with another gap and another ranking of the magnetic orders.", "r²SCAN puts the filled 5f levels of plutonium too high and the empty ones too low, so the real gap may be much wider than r²SCAN's.", "r²SCAN+rVV10 can choose the wrong magnetic order, or give one to a crystal that really has none."], "caution": "Some of these results are doubtful; see the notes after them.", "structure": {"cell": {"a": 7.337, "b": 11.877, "c": 4.224}, "sites": [["Sr", "4g", 0.0839, 0.317, 0], ["Pu", "2b", 0, 0, 0.5], ["S", "4g", 0.2267, 0.0492, 0], ["S", "4h", 0.1353, 0.7946, 0.5]], "relaxed_in": "r²SCAN+rVV10", "starting_structure": "a calculated one from the Alexandria database"}, "values": {"refractive_index_at_long_wavelengths": 2.41, "electronic_permittivity": 5.8, "refractive_index_at_589_nm": 2.66, "refractive_index_at_589_nm_by_polarisation": {"along a": 2.53, "along b": 2.69, "along c": 2.76}, "birefringence_at_long_wavelengths": 0.159, "birefringence_at_589_nm": 0.233, "abbe_number": null, "onset_of_direct_absorption_at_1_per_μm_eV": 1.8, "onset_above_band_gap_eV": 0.14, "onset_of_direct_absorption_at_10_per_μm_eV": 2.06, "direct_absorption_at_589_nm_per_μm": 8.7, "efficiency_of_an_ideal_solar_cell_0.5_μm_thick_by_direct_absorption_percent": 24.7}, "ground_state": {"method": "r²SCAN+rVV10", "program": "dft", "energy_above_hull_meV_per_atom": 12, "magnetic_order": "ferromagnetic", "kind_of_order_is_decided_in_this_method": false}, "notes_on_the_results": {"notes": ["Every transition is moved up by 0.92 eV, which makes the least direct gap 1.74 eV, as in HSE06. The band gap in HSE06 is 1.65 eV, and without phonons nothing is absorbed between the two.", "The transition across r²SCAN+rVV10's least direct gap, at the zone-boundary point k = (0, 0, 0.5), is forbidden or nearly so: its Kane energy 2|p|²/m is under 0.01 eV. The first transition at that point whose mean Kane energy is 1 eV or more lies 2.99 eV higher.", "The polarisations' onsets lie close together: their spread, from where one reaches 1 per μm to where all do, is 0.04 eV.", "Up to 9 eV, the mean ε₂, smoothed by 0.1 eV, has peaks of 2.7 at 2.2 eV and 4.8 at 5.1 eV.", "Light of 589 nm lies above the direct gap, so the index there is the real part of a complex one, which we haven't tested and which can change fast with the wavelength. The mean index doesn't rise from 656 nm to 486, where it is 2.91 and 2.38, so it has no Abbe number.", "Sunlight (AM1.5G) offers 23.9 mA/cm² above the band gap of 1.65 eV, of which a film 500 nm thick on a mirror, with no reflection at its front, absorbs 19.9 by direct transitions. With only the radiative loss of a perfect absorber with that gap, a film's efficiency would be 24.7%. That is as uncertain as the absorption near the edge.", "The shift exceeds the gap that it corrects, so the strength of the absorption near the edge is uncertain. Where that absorption is strong, the index is uncertain too, even at long wavelengths. In a magnet one shift for all transitions is crude, and those within an ion's own shell, which colour many such crystals, are missing. With Pu, spin–orbit coupling could lower the edge by anything from almost nothing to about 1.2 eV, and no value from this spectrum is corrected for that. If p, d or f levels of Pu form a band edge, spin–orbit coupling mixes them, which can brighten a weak or forbidden transition, though not one that parity forbids. r²SCAN+rVV10 misplaces the f levels of Pu, so the transitions from or to them are unreliable.", "The remaining notes are on the crystal's structure and ground state.", "The ground state's moments on plutonium are the spins alone, without the orbital moments that spin–orbit coupling brings. The real moments on plutonium, and their order, may be quite different, or they may vanish.", "The magnetic order is undecided, since the lowest states are too close to rank with confidence.", "The gap depends on the order: in r²SCAN+rVV10 and on the same k-points, another state, with opposed spins and no net moment, has a gap that is 0.14 eV wider."]}, "run_times": {"this_property": ["HSE06 single point with band energies, 2 runs (14 atoms, 30 k-points, bands at 8 k-points, spin-polarised): 5.7 to 13 min each on 16 vCPUs (Intel Xeon).", "PBEsol+U single point, 2 runs (14 atoms, 8 k-points, spin-polarised): 18 s each on 4 vCPUs (Intel Xeon).", "PBEsol+U search for the lowest filling of the orbitals (14 atoms, 8 k-points, spin-polarised, light settings): 88 s on 4 vCPUs (Intel Xeon).", "r²SCAN+rVV10 single point with independent-particle optics, 2 runs (14 atoms, 120 k-points, spin-polarised): 64 s (1 k-point for the optics, 66 empty bands) and 7.5 min (111 empty bands, k·p interpolation between the k-points) on 16 vCPUs (Intel Xeon).", "Together these used 7.3 vCPU-hours."]}}